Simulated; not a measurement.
{"formula": "LaMg3Ga2", "space_group": "Immm", "property": "Bader charges", "method": {"name": "r²SCAN, with Bader's analysis of the density", "program": "our DFT code", "known_error": "In our tests on over 100 crystals, our DFT code's and VASP's mean charges of an element differed by 0.01 e in the median, and by about 0.3 e at most, in perchlorates, where our DFT code's match a calculation with all the electrons."}, "notes": ["Sites are numbered by element in the order of the structure's list, and are given only where an element's atoms differ by 0.05 e or more.", "A Bader charge is not an oxidation state: in a salt it's usually smaller, and in an alloy it also counts how the atoms share the space.", "Our own script averages the atoms' charges, and gives any maximum of the density on a bond between two like atoms of a non-metal or metalloid to those atoms.", "Electrons between the atoms, as in an electride, count as an atom's unless the density has a maximum there."], "values": {"mean_charges_e": {"La": 1.2, "Mg": 1.34, "Ga": -2.58}, "charges_of_unlike_sites_e": {"Ga1": -2.37, "Ga2": -2.79}, "mean_basin_volumes_Å3": {"La": 25.6, "Mg": 9.4, "Ga": 42.4}, "electrons_outside_the_atoms_per_formula_unit": 0.05}, "structure": {"cell": {"a": 4.554, "b": 8.458, "c": 14.466}, "sites": [["La", "4i", 0, 0, 0.1337], ["Mg", "4g", 0, 0.332, 0], ["Mg", "8l", 0, 0.1885, 0.3382], ["Ga", "4h", 0, 0.3523, 0.5], ["Ga", "4j", 0.5, 0, 0.3045]], "relaxed_in": "r²SCAN", "starting_structure": "a calculated one from the Alexandria database"}, "ground_state": {"method": "r²SCAN", "program": "our DFT code", "energy_above_hull_meV_per_atom": 72, "magnetic_order": "none"}, "notes_on_the_results": {"notes": ["The density has maxima away from the nuclei, whose 0.05 electrons per formula unit belong to no atom.", "The remaining notes are on the crystal's structure and ground state.", "Another structure of this formula, one from Alexandria in space group C2/m, lies 47 meV per atom below the crystal."]}, "run_times": {"this_property": ["Our DFT code, r²SCAN single point with Bader charges (12 atoms, 324 k-points): 18 s on 16 vCPUs (Intel Xeon)."]}}